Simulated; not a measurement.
{"material": "amorphous SiO₂/largely crystalline HfO₂ with an oxide layer of 50% La and 50% Tm", "family": "dipole layers between amorphous silica and largely crystalline hafnia", "design": {"dopant": "La", "codopant": "Tm", "share": 50}, "added_cations_1e14_per_cm2": {"La": 3.63, "Tm": 3.63}, "method": "Learned potentials made this structure. NEP89 quenched the two films, and PET-MAD relaxed them, and then, with every mass set to 25 u, melted the middle of the stack at 5000 K, held it at 3200 K for 4.5 ps, cooled it to 1400 K in 9 ps and then to 100 K, and relaxed it. r²SCAN in our DFT code at 500 eV (PAW, Γ point, dipole correction) then relaxed it for up to 12 steps, towards 0.12 eV/Å. Atoms tagged 0 stayed where the potentials put them, and those tagged 2 moved as one body. The undoped stacks' and crystalline oxides' values were calculated beforehand in our DFT code, with the same PAW files. A threshold shift is the vacuum step of a blank, which is the same stack with a layer of HfO₂, less this stack's. The learned potential is poor for open 4f shells, so it melted Lu in place of Tm, and only the DFT relaxation tells the two apart. There Tm is trivalent, with its 4f electrons held in the core, so their levels are left out of the gap.", "check_against_measurements": "This method missed its check: for six elements, differences between mean shifts were 0.32 V off, where 0.25 was allowed and predicting no change gives 0.44. That supports a large change's direction, and not its size. The other quantities are unchecked. No measured shift was compared for Tm.", "limits": "There is no silicon channel, gate metal or fixed charge, and the layer was put at the interface by hand. The potentials have no explicit long-range electrostatics. PET-MAD's energies favour large dipoles more than r²SCAN's do, so it probably exaggerates differences between layers. The slab's free faces can set its gap. The melt's height is fixed by an assumed volume for each oxide, which the added thickness mostly repeats.", "note": "This is one small glass. Its step scatters from glass to glass by 0.6 to 1.2 V, depending on the layer, so only the mean of many is a prediction. A state's shares are as our DFT code divides it among the atoms, and another division would give other shares.", "caution": "Some of these results are doubtful; see the notes after them.", "zero_of_the_shifts": "The blank only adds HfO₂ to HfO₂, which should shift nothing, yet its vacuum step lies 0.26 ± 0.05 V from that of the stack with no layer, for an unknown cause. So the zero of these shifts is unsure by about that much, and those from the blank were mostly more negative than the measured ones.", "threshold_shift_of_all_cells_V": {"mean": -0.441, "standard_error": 0.075, "cells": 128, "mean_from_the_stack_with_no_layer": -0.177}, "r2SCAN": {"vacuum_step_hafnia_less_silica_eV": -1.646, "slab_gap_eV": 4.044, "highest_filled_state_shares": {"O": 0.94, "Si": 0.03, "Hf": 0.0, "Tm": 0.0, "La": 0.03}, "lowest_empty_state_shares": {"O": 0.4, "Si": 0.0, "Hf": 0.59, "Tm": 0.0, "La": 0.0}, "threshold_shift_V": 0.126, "largest_force_left_eV_per_angstrom": 0.051, "dopants": {"La": {"effective_coordination_number": 4.52, "oxygen_bond_angstrom": 2.391, "share_of_its_oxygens_on_Si": 0.56, "share_of_its_oxygens_on_Hf": 0.38}, "Tm": {"effective_coordination_number": 5.33, "oxygen_bond_angstrom": 2.202, "share_of_its_oxygens_on_Si": 0.43, "share_of_its_oxygens_on_Hf": 0.76}}, "Si_O_Si_bridges": 40, "oxygens_on_one_Si": 16, "O_O_bonds": 0}, "structure_from_the_learned_potentials": {"cell_angstrom": [10.5, 10.5, 30.0], "elements": "O Si O Si O O O Si O O Si Si O O Si Si O Si O Si O O O O O O Si O O Si Si O Si O O O O O O O O O Si O Si Si Si Si O O O O O O O O Si Si O O O O Si Si O O Si O O O O Si O O Hf O Hf O O O O O O O Hf Hf O Hf O O O O O O O O O O O Hf O Hf O O O Hf Hf O Hf O Hf O O O O Hf O O O O O Hf Hf Hf O Hf O Hf O O O O O Hf Hf O Hf Hf Hf O Hf O Hf O Tm O O O Tm La O O La O O O O La O La Tm O Tm O", "tags": "10011010111001110001011000111001110010000001100101111000100010110011111012112111111111122212211122222221211122212221212122211111222121122221112211111111111111111111", "positions_angstrom": [[5.502, 0.793, 12.272], [8.084, 5.656, 6.832], [2.458, 1.23, 8.028], [0.449, 1.641, 12.078], [4.036, 6.103, 10.159], [4.621, 7.228, 5.737], [2.466, 3.146, 10.06], [8.967, 0.831, 7.416], [5.268, 6.844, 17.091], [7.422, 9.713, 10.885], [2.83, 3.441, 11.608], [7.81, 8.662, 7.034], [7.625, 8.585, 8.667], [8.479, 7.144, 10.809], [3.192, 6.459, 11.504], [6.451, 9.064, 9.719], [8.011, 5.58, 8.461], [2.859, 3.557, 5.999], [8.404, 7.239, 6.505], [6.164, 5.462, 17.204], [5.014, 1.647, 7.475], [0.24, 8.086, 14.686], [9.61, 2.48, 11.684], [6.356, 9.006, 6.402], [0.539, 3.223, 8.197], [4.599, 8.04, 8.201], [5.725, 2.216, 11.569], [8.917, 4.604, 10.485], [6.973, 4.954, 15.915], [5.016, 5.669, 6.151], [3.93, 6.607, 8.627], [0.046, 0.712, 13.293], [1.24, 7.391, 9.455], [2.572, 5.007, 12.052], [9.648, 1.973, 6.468], [4.716, 5.544, 7.729], [0.943, 0.829, 10.732], [10.43, 6.488, 9.185], [6.643, 5.344, 6.067], [5.637, 10.237, 8.99], [2.336, 6.854, 8.385], [2.965, 3.714, 7.611], [6.07, 1.26, 8.622], [7.074, 3.08, 12.077], [8.507, 8.644, 11.475], [10.417, 3.417, 6.678], [4.815, 8.59, 6.671], [1.332, 8.928, 15.562], [9.85, 0.458, 8.711], [9.889, 9.379, 11.116], [1.3, 2.26, 17.132], [1.685, 2.651, 12.453], [1.76, 7.151, 10.993], [3.967, 4.629, 5.404], [7.546, 1.38, 7.975], [0.984, 8.976, 9.276], [5.048, 2.897, 18.175], [3.644, 0.997, 6.886], [3.87, 9.921, 6.456], [9.304, 4.615, 6.447], [4.384, 3.119, 11.861], [1.226, 3.705, 5.696], [8.949, 6.015, 9.713], [8.581, 3.723, 11.785], [8.76, 9.914, 6.629], [3.258, 1.998, 5.64], [0.137, 10.193, 9.907], [5.541, 8.177, 10.669], [5.942, 2.16, 9.947], [8.883, 4.671, 13.054], [8.172, 8.583, 13.049], [2.073, 2.758, 8.563], [2.734, 9.326, 14.888], [3.337, 9.012, 22.774], [10.108, 1.028, 17.333], [8.629, 7.668, 20.927], [1.585, 7.897, 23.059], [1.843, 5.1, 20.357], [10.277, 2.233, 19.071], [7.839, 0.776, 14.935], [1.621, 7.613, 20.909], [0.197, 10.216, 18.801], [5.088, 7.757, 20.88], [2.263, 4.746, 17.51], [3.254, 1.082, 20.435], [3.544, 6.262, 20.547], [1.649, 2.363, 20.802], [10.336, 10.484, 24.162], [8.584, 4.082, 24.588], [5.083, 4.081, 24.596], [5.223, 9.592, 16.728], [8.587, 1.276, 24.537], [1.587, 9.336, 24.586], [3.454, 10.064, 19.001], [2.197, 5.668, 15.018], [3.034, 2.508, 15.011], [10.335, 9.012, 22.773], [8.584, 9.334, 24.588], [5.085, 6.524, 24.539], [3.337, 5.232, 24.164], [10.332, 1.234, 22.578], [3.337, 10.481, 24.165], [1.582, 6.526, 24.531], [6.437, 2.672, 19.055], [1.581, 1.277, 24.535], [10.407, 0.914, 20.559], [10.321, 6.192, 20.423], [10.472, 4.045, 15.015], [6.835, 10.482, 24.164], [3.338, 3.762, 22.773], [8.584, 2.646, 23.062], [5.039, 1.783, 21.031], [6.831, 3.763, 22.775], [3.337, 1.235, 22.582], [5.086, 9.333, 24.592], [1.444, 3.624, 18.992], [6.83, 6.486, 22.582], [8.534, 2.271, 17.134], [6.833, 9.013, 22.772], [8.513, 2.385, 20.912], [10.335, 6.484, 22.578], [8.584, 7.897, 23.062], [6.834, 5.231, 24.166], [1.699, 8.797, 19.256], [6.302, 10.376, 19.076], [5.148, 8.727, 18.488], [3.878, 7.329, 12.627], [1.795, 3.773, 15.744], [1.588, 4.084, 24.588], [3.336, 6.485, 22.581], [5.089, 1.276, 24.541], [5.155, 5.19, 20.43], [8.586, 6.523, 24.532], [6.849, 6.354, 20.4], [8.712, 8.881, 19.135], [10.336, 3.76, 22.773], [5.085, 7.895, 23.063], [1.587, 2.646, 23.061], [10.336, 5.232, 24.161], [10.354, 7.665, 19.01], [6.878, 1.19, 20.472], [1.631, 10.288, 20.78], [5.084, 2.645, 23.065], [6.834, 1.237, 22.581], [8.482, 3.706, 19.082], [8.527, 5.183, 20.677], [3.349, 7.428, 18.842], [0.505, 10.347, 15.898], [6.862, 0.523, 16.831], [3.257, 0.718, 16.238], [10.323, 4.803, 18.876], [4.945, 4.397, 17.576], [0.403, 5.921, 13.626], [6.972, 7.879, 18.935], [5.229, 1.91, 16.903], [3.587, 2.522, 18.899], [7.167, 5.387, 18.493], [5.406, 9.071, 12.715], [1.748, 8.28, 17.029], [8.176, 3.308, 14.937], [9.335, 9.936, 14.308], [8.632, 10.386, 20.462], [3.107, 6.553, 16.769], [8.63, 9.927, 17.367]]}, "structure_after_r2SCAN": {"cell_angstrom": [10.5, 10.5, 30.0], "elements": "O Si O Si O O O Si O O Si Si O O Si Si O Si O Si O O O O O O Si O O Si Si O Si O O O O O O O O O Si O Si Si Si Si O O O O O O O O Si Si O O O O Si Si O O Si O O O O Si O O Hf O Hf O O O O O O O Hf Hf O Hf O O O O O O O O O O O Hf O Hf O O O Hf Hf O Hf O Hf O O O O Hf O O O O O Hf Hf Hf O Hf O Hf O O O O O Hf Hf O Hf Hf Hf O Hf O Hf O Tm O O O Tm La O O La O O O O La O La Tm O Tm O", "tags": "10011010111001110001011000111001110010000001100101111000100010110011111012112111111111122212211122222221211122212221212122211111222121122221112211111111111111111111", "positions_angstrom": [[5.604, 0.82, 12.303], [8.084, 5.656, 6.832], [2.458, 1.23, 8.028], [0.608, 1.579, 12.072], [4.058, 6.054, 10.139], [4.621, 7.228, 5.737], [2.516, 3.105, 10.052], [8.967, 0.831, 7.416], [6.0, 6.365, 17.21], [7.394, 9.58, 10.993], [2.952, 3.393, 11.573], [7.81, 8.662, 7.034], [7.625, 8.585, 8.667], [8.467, 7.121, 10.772], [3.195, 6.417, 11.457], [6.439, 9.053, 9.747], [8.011, 5.58, 8.461], [2.859, 3.557, 5.999], [8.404, 7.239, 6.505], [6.874, 4.972, 17.331], [5.014, 1.647, 7.475], [0.924, 7.786, 14.626], [9.757, 2.387, 11.659], [6.356, 9.006, 6.402], [0.539, 3.223, 8.197], [4.599, 8.04, 8.201], [5.85, 2.222, 11.578], [8.99, 4.596, 10.55], [7.619, 4.414, 16.035], [5.016, 5.669, 6.151], [3.93, 6.607, 8.627], [0.278, 0.682, 13.34], [1.237, 7.391, 9.444], [2.604, 4.947, 12.004], [9.648, 1.973, 6.468], [4.716, 5.544, 7.729], [1.054, 0.775, 10.713], [10.43, 6.488, 9.185], [6.643, 5.344, 6.067], [5.637, 10.237, 8.99], [2.336, 6.854, 8.385], [2.965, 3.714, 7.611], [6.07, 1.26, 8.622], [7.228, 3.041, 12.07], [8.572, 8.577, 11.504], [10.417, 3.417, 6.678], [4.815, 8.59, 6.671], [2.047, 8.596, 15.493], [9.85, 0.458, 8.711], [9.884, 9.422, 11.095], [2.017, 1.786, 17.233], [1.858, 2.579, 12.465], [1.785, 7.128, 10.965], [3.967, 4.629, 5.404], [7.546, 1.38, 7.975], [0.984, 8.976, 9.276], [5.776, 2.429, 18.299], [3.644, 0.997, 6.886], [3.87, 9.921, 6.456], [9.304, 4.615, 6.447], [4.512, 3.158, 11.84], [1.226, 3.705, 5.696], [8.964, 5.98, 9.721], [8.746, 3.653, 11.832], [8.76, 9.914, 6.629], [3.258, 1.998, 5.64], [0.155, 10.2, 9.893], [5.418, 8.225, 10.652], [5.991, 2.16, 9.949], [9.227, 4.423, 13.171], [8.523, 8.424, 13.091], [2.073, 2.758, 8.563], [3.4, 9.134, 14.763], [4.106, 8.446, 22.882], [10.826, 0.538, 17.425], [9.422, 7.147, 21.021], [2.354, 7.332, 23.167], [2.612, 4.578, 20.448], [11.014, 1.74, 19.17], [8.411, 0.344, 15.068], [2.382, 7.095, 21.022], [0.978, 9.732, 18.881], [5.827, 7.234, 20.984], [2.954, 4.239, 17.571], [4.007, 0.571, 20.554], [4.293, 5.754, 20.639], [2.4, 1.835, 20.907], [11.105, 9.918, 24.27], [9.353, 3.516, 24.696], [5.852, 3.516, 24.704], [5.903, 9.144, 16.874], [9.356, 0.71, 24.645], [2.356, 8.77, 24.694], [4.197, 9.551, 19.139], [2.775, 5.2, 15.121], [3.66, 2.075, 15.089], [11.104, 8.446, 22.881], [9.353, 8.768, 24.696], [5.854, 5.959, 24.647], [4.106, 4.666, 24.272], [11.101, 0.669, 22.686], [4.106, 9.915, 24.273], [2.351, 5.96, 24.639], [7.176, 2.148, 19.145], [2.35, 0.712, 24.643], [11.154, 0.41, 20.652], [11.076, 5.682, 20.518], [11.025, 3.589, 15.122], [7.604, 9.916, 24.272], [4.107, 3.196, 22.881], [9.352, 2.08, 23.17], [5.794, 1.286, 21.143], [7.6, 3.197, 22.883], [4.106, 0.669, 22.69], [5.855, 8.767, 24.7], [2.181, 3.12, 19.078], [7.599, 5.92, 22.69], [9.257, 1.786, 17.232], [7.602, 8.448, 22.88], [9.274, 1.852, 21.012], [11.104, 5.918, 22.686], [9.353, 7.331, 23.17], [7.603, 4.665, 24.274], [2.449, 8.313, 19.386], [7.003, 9.866, 19.221], [5.872, 8.217, 18.586], [3.835, 7.212, 12.65], [2.387, 3.31, 15.804], [2.357, 3.518, 24.696], [4.105, 5.919, 22.689], [5.858, 0.71, 24.649], [5.912, 4.691, 20.532], [9.356, 5.957, 24.64], [7.608, 5.838, 20.496], [9.477, 8.362, 19.223], [11.105, 3.194, 22.881], [5.854, 7.329, 23.171], [2.356, 2.08, 23.169], [11.105, 4.666, 24.269], [11.139, 7.16, 19.089], [7.626, 0.672, 20.584], [2.372, 9.765, 20.904], [5.853, 2.079, 23.173], [7.603, 0.671, 22.689], [9.23, 3.188, 19.16], [9.281, 4.668, 20.772], [4.034, 6.925, 18.915], [1.18, 9.973, 15.898], [7.561, 0.064, 16.991], [3.947, 0.331, 16.393], [11.072, 4.311, 18.976], [5.642, 3.951, 17.776], [0.86, 5.518, 13.798], [7.724, 7.394, 19.059], [5.943, 1.492, 16.988], [4.326, 2.006, 19.009], [7.912, 4.898, 18.593], [5.236, 9.065, 12.736], [2.555, 7.904, 16.914], [8.792, 2.778, 14.974], [9.881, 9.582, 14.271], [9.391, 9.865, 20.54], [3.803, 6.052, 16.836], [9.352, 9.466, 17.502]]}, "notes_on_the_results": {"known_limit": "Where our DFT code holds a lanthanide's 4f shell in the core, it uses pslibrary's PAW files with an added f projector. That projector was set by agreement with VASP, so a repeat in VASP isn't wholly independent. "}, "run_times": ["melt and quench of 2 cells with the learned potential PET-MAD, 64 runs (164 atoms): 2,121 to 5,505 s each on 4 vCPUs (AMD EPYC, Intel Xeon).", "r²SCAN relaxation in our DFT code, 128 runs (164 atoms): 119 to 1,366 s each on 16 vCPUs (AMD EPYC, Intel Xeon).", "HSE06 single point in our DFT code, 4 runs (164 atoms): 464 to 1,400 s each on 16 vCPUs (AMD EPYC, Intel Xeon)."]}